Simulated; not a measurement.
{"series": "Competing phases: rutile TiO₂ with n times 1 Ga for Ti and 1 Sb for Ti, in the lowest arrangement found, stress-free", "what_changes": "the share", "about": "These values are gathered from the members' own records, and the series may have further members that aren't given here. A pair of members is compared in the methods that have both. The methods disagree on it if two put it in opposite orders, each by more than any stated margin, and it's otherwise too close to tell if one is within that margin. Signs are counted likewise. A percentage is null where the mean size is within the margin. Agreement between methods doesn't show that they're right.", "quantities": [{"quantity": "the anatase phase's energy over the rutile one's, in meV per formula unit", "methods_and_checks": [{"for": ["n = 0"], "about": "DFT in VASP at 0 K, in small ordered cells, from structures that the learned potential PET-MAD proposed. Each functional has its own relaxations, but for HSE06, which is on the r²SCAN+rVV10 structures. Of the checks against measurements that bear on such cells, r²SCAN+rVV10 passed none and missed 1, as the members' records say. Every method here puts undoped anatase, brookite and α-PbO₂-type TiO₂ below rutile, though all three are measured to lie above it."}, {"for": ["n = 1 in 16 formula units, Ti₁₄GaSbO₃₂", "n = 1 in 8 formula units, Ti₆GaSbO₁₆", "n = 2 in 8 formula units, Ti₄Ga₂Sb₂O₁₆", "n = 4 in 8 formula units, Ga₄Sb₄O₁₆"], "about": "DFT in VASP at 0 K, in small ordered cells, from structures that the learned potential PET-MAD proposed. Each functional has its own relaxations, but for HSE06, which is on the r²SCAN+rVV10 structures. Of the checks against measurements that bear on such cells, r²SCAN+rVV10 passed none and missed 1, as the members' records say. A doped cell is one arrangement in one shape of cell, either of which can decide the sign of a change. Every method here puts undoped anatase, brookite and α-PbO₂-type TiO₂ below rutile, though all three are measured to lie above it."}], "members": [{"member": "n = 0", "r²SCAN+rVV10": -4.3, "PBEsol": -62.8, "LDA": -34.6, "HSE06": -91.3}, {"member": "n = 1 in 16 formula units, Ti₁₄GaSbO₃₂", "r²SCAN+rVV10": 38.5, "PBEsol": -23.5, "LDA": 7.7, "HSE06": -51.9}, {"member": "n = 1 in 8 formula units, Ti₆GaSbO₁₆", "r²SCAN+rVV10": 71.8, "PBEsol": 5.9, "LDA": 37.4, "HSE06": -15.3}, {"member": "n = 2 in 8 formula units, Ti₄Ga₂Sb₂O₁₆", "note": "As the cell repeats, its added Ga and Sb atoms form an endless network of sites under 4.7 Å apart.", "r²SCAN+rVV10": 178.8, "PBEsol": 108.6, "LDA": 151.0, "HSE06": 86.4}, {"member": "n = 4 in 8 formula units, Ga₄Sb₄O₁₆", "note": "As the cell repeats, its added Ga and Sb atoms form an endless network of sites under 4.7 Å apart.", "r²SCAN+rVV10": 273.4, "PBEsol": 191.1, "LDA": 242.1, "HSE06": 173.6}], "agreement": {"margin": 1.5, "all methods": {"on_each_member's_sign": {"agree": 3, "disagree": 2}, "on_each_pair's_order": {"agree": 10, "disagree": 0}}, "PBEsol against r²SCAN+rVV10": {"on_each_member's_sign": {"agree": 4, "disagree": 1}, "on_each_pair's_order": {"agree": 10, "disagree": 0}, "mean_difference": -67.8, "mean_absolute_difference_as_percent_of_the_mean_size": 59.8, "mean_absolute_difference_in_changes_between_members_as_percent_of_their_mean_size": 8.0}, "LDA against r²SCAN+rVV10": {"on_each_member's_sign": {"agree": 5, "disagree": 0}, "on_each_pair's_order": {"agree": 10, "disagree": 0}, "mean_difference": -30.9, "mean_absolute_difference_as_percent_of_the_mean_size": 27.3, "mean_absolute_difference_in_changes_between_members_as_percent_of_their_mean_size": 2.0}, "HSE06 against r²SCAN+rVV10": {"on_each_member's_sign": {"agree": 3, "disagree": 2}, "on_each_pair's_order": {"agree": 10, "disagree": 0}, "mean_difference": -91.3, "mean_absolute_difference_as_percent_of_the_mean_size": 80.6, "mean_absolute_difference_in_changes_between_members_as_percent_of_their_mean_size": 4.4}}}, {"quantity": "the α-PbO₂-type phase's energy over the rutile one's, in meV per formula unit", "methods_and_checks": [{"for": ["n = 0"], "about": "DFT in VASP at 0 K, in small ordered cells, from structures that the learned potential PET-MAD proposed. Each functional has its own relaxations, but for HSE06, which is on the r²SCAN+rVV10 structures. Of the checks against measurements that bear on such cells, r²SCAN+rVV10 passed none and missed 1, as the members' records say. Every method here puts undoped anatase, brookite and α-PbO₂-type TiO₂ below rutile, though all three are measured to lie above it."}, {"for": ["n = 1 in 16 formula units, Ti₁₄GaSbO₃₂", "n = 1 in 8 formula units, Ti₆GaSbO₁₆", "n = 2 in 8 formula units, Ti₄Ga₂Sb₂O₁₆", "n = 4 in 8 formula units, Ga₄Sb₄O₁₆"], "about": "DFT in VASP at 0 K, in small ordered cells, from structures that the learned potential PET-MAD proposed. Each functional has its own relaxations, but for HSE06, which is on the r²SCAN+rVV10 structures. Of the checks against measurements that bear on such cells, r²SCAN+rVV10 passed none and missed 1, as the members' records say. A doped cell is one arrangement in one shape of cell, either of which can decide the sign of a change. Every method here puts undoped anatase, brookite and α-PbO₂-type TiO₂ below rutile, though all three are measured to lie above it."}], "members": [{"member": "n = 0", "r²SCAN+rVV10": -26.6, "PBEsol": -22.4, "LDA": -28.5, "HSE06": -6.2}, {"member": "n = 1 in 16 formula units, Ti₁₄GaSbO₃₂", "r²SCAN+rVV10": -13.5, "PBEsol": -11.1, "LDA": -17.3, "HSE06": 4.5}, {"member": "n = 1 in 8 formula units, Ti₆GaSbO₁₆", "r²SCAN+rVV10": -15.6, "PBEsol": -12.7, "LDA": -22.1, "HSE06": 5.3}, {"member": "n = 2 in 8 formula units, Ti₄Ga₂Sb₂O₁₆", "note": "As the cell repeats, its added Ga and Sb atoms form an endless network of sites under 4.7 Å apart.", "r²SCAN+rVV10": 32.2, "PBEsol": 33.5, "LDA": 25.7, "HSE06": 52.2}, {"member": "n = 4 in 8 formula units, Ga₄Sb₄O₁₆", "note": "As the cell repeats, its added Ga and Sb atoms form an endless network of sites under 4.7 Å apart.", "r²SCAN+rVV10": 39.5, "PBEsol": 38.9, "LDA": 30.9, "HSE06": 55.8}], "agreement": {"margin": 1.5, "all methods": {"on_each_member's_sign": {"agree": 3, "disagree": 2}, "on_each_pair's_order": {"agree": 9, "disagree": 0, "too_close_to_tell": 1}}, "PBEsol against r²SCAN+rVV10": {"on_each_member's_sign": {"agree": 5, "disagree": 0}, "on_each_pair's_order": {"agree": 10, "disagree": 0}, "mean_difference": 2.04, "mean_absolute_difference_as_percent_of_the_mean_size": 8.9, "mean_absolute_difference_in_changes_between_members_as_percent_of_their_mean_size": 6.2}, "LDA against r²SCAN+rVV10": {"on_each_member's_sign": {"agree": 5, "disagree": 0}, "on_each_pair's_order": {"agree": 10, "disagree": 0}, "mean_difference": -5.46, "mean_absolute_difference_as_percent_of_the_mean_size": 21.4, "mean_absolute_difference_in_changes_between_members_as_percent_of_their_mean_size": 8.9}, "HSE06 against r²SCAN+rVV10": {"on_each_member's_sign": {"agree": 3, "disagree": 2}, "on_each_pair's_order": {"agree": 9, "disagree": 0, "too_close_to_tell": 1}, "mean_difference": 19.1, "mean_absolute_difference_as_percent_of_the_mean_size": 75.0, "mean_absolute_difference_in_changes_between_members_as_percent_of_their_mean_size": 6.4}}}]}